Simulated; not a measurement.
{"formula": "Sc4Ni2In5", "space_group": "P2/m", "property": "orbital make-up of the electronic states", "method": {"name": "r²SCAN, with Löwdin's projections of the states", "program": "our DFT code", "known_error": "In our tests on 61 crystals, our DFT code and VASP agreed within 0.05 eV on a centre and 1 point on a share nine times in ten, but another choice of orbitals often changes a share by 10 to 60% of itself, and typically moves a centre by 0.1 eV, or by 0.3 for an early metal's d and 0.7 for a metal's p."}, "notes": ["Our DFT code projects the states on free atoms' orbitals, made orthogonal by Löwdin's method, and our own script averages over energy, so counts and shares are approximate.", "A shell's centre is the mean energy of the middle 80% of its filled states, over all its element's atoms, and its marks are the means around their 10% and 90% points. Its count includes its share of the bonds, so a formally empty shell has one too.", "Energies are from the Fermi level, and states are counted down to −12 eV, or −17 for Sc 3d, In 5s and In 5p. A shell may have gaps between its marks, so its centre is a mean and needn't be a level. Weight in a distant band can pull a mark far out, and the centre too.", "Densities of states are of both spins, and are converged to about 5%, except beside narrow peaks and in dips. Those at the Fermi level are averaged over about 0.1 eV, so beside a steep edge they take in its tail.", "The rest of the states lies in shells that aren't named, such as most elements' outer s, or in no orbital, as between the atoms. Most metals' empty p shells aren't projected on, so their neighbours' counts and shares take in part of that weight.", "The d shell of Sc is wide enough to take in part of the neighbours' states, so its weight in the filled states and at the Fermi level can be too high.", "These states are calculated without spin–orbit coupling, which would split In 5p."], "values": {"filled_shells": {"Sc 3d": {"electrons_per_atom": 1.9, "centre_eV": -1.83, "lower_mark_eV": -4.6, "upper_mark_eV": -0.3}, "Ni 3d": {"electrons_per_atom": 8.8, "centre_eV": -2.13, "lower_mark_eV": -2.9, "upper_mark_eV": -1.2}, "In 5s": {"electrons_per_atom": 1.2, "centre_eV": -5.71, "lower_mark_eV": -8.2, "upper_mark_eV": -2.1}, "In 5p": {"electrons_per_atom": 2.3, "centre_eV": -2.72, "lower_mark_eV": -6.6, "upper_mark_eV": -0.5}}, "states_at_the_fermi_level_per_eV_per_atom": 0.55, "mean_states_per_eV_per_atom_in_ranges_from_the_fermi_level": {"−1.5 to 0 eV": 0.67, "−0.3 to 0 eV": 0.58, "0 to 0.3 eV": 0.53, "0 to 1.5 eV": 0.55}, "shares_at_the_fermi_level_percent": {"Sc 3d": 49, "In 5p": 28, "Ni 3d": 9, "In 5s": 3, "the rest": 10}, "states_at_the_fermi_level_per_eV_per_atom_of_its_element": {"Sc 3d": 0.74, "Ni 3d": 0.28, "In 5s": 0.04, "In 5p": 0.34}}, "structure": {"cell": {"a": 7.43, "b": 3.308, "c": 9.116, "beta": 94.74}, "sites": [["Sc", "2m", 0.2971, 0, 0.5623], ["Sc", "2m", 0.3144, 0, 0.1581], ["Ni", "2n", 0.4267, 0.5, 0.3681], ["In", "1b", 0, 0.5, 0], ["In", "2n", 0.0451, 0.5, 0.3343], ["In", "2n", 0.3455, 0.5, 0.8571]], "relaxed_in": "r²SCAN", "starting_structure": "a calculated one, made by putting other elements into a structure from the Materials Project or the Crystallography Open Database and relaxing it with the learned potential PET-OMat"}, "ground_state": {"method": "r²SCAN", "program": "our DFT code", "energy_above_hull_meV_per_atom": 10, "magnetic_order": "none"}, "notes_on_the_results": {"notes": ["Within 1.5 eV of the Fermi level the density of states, per eV and atom and averaged over about 0.1 eV, is highest (0.93) at the lower end of that range. Within 1.5 eV of the Fermi level it is lowest (0.41) at +1.45 eV."]}, "run_times": {"this_property": ["Our DFT code, r²SCAN single point with density of states (11 atoms, 220 k-points, 1,440-point k-mesh for the density of states): 86 s on 16 vCPUs (Intel Xeon)."]}}